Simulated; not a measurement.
{"formula": "Ge2Sb2Te5", "space_group": "Cm", "property": "Bader charges", "method": {"name": "r²SCAN+rVV10, with Bader's analysis of the density", "program": "our DFT code", "known_error": "In our tests on over 100 crystals, our DFT code's and VASP's mean charges of an element differed by 0.01 e in the median, and by about 0.3 e at most, in perchlorates, where our DFT code's match a calculation with all the electrons."}, "notes": ["Sites are numbered by element in the order of the structure's list, and are given only where an element's atoms differ by 0.05 e or more.", "A Bader charge is not an oxidation state: in a salt it's usually smaller, and in an alloy it also counts how the atoms share the space.", "Our own script averages the atoms' charges, and gives any maximum of the density on a bond between two like atoms of a non-metal or metalloid to those atoms.", "Electrons between the atoms, as in an electride, count as an atom's unless the density has a maximum there.", "The values leave out spin–orbit coupling."], "caution": "The crystal's structure or ground state is in some doubt; see the notes after the results.", "structure": {"cell": {"a": 13.703, "b": 6.035, "c": 9.691, "beta": 136.11}, "sites": [["Ge", "2a", 0, 0, 0], ["Ge", "2a", 0.208, 0, 0.8004], ["Sb", "2a", 0.3817, 0, 0.5731], ["Sb", "2a", 0.5973, 0, 0.4206], ["Te", "2a", 0.079, 0, 0.4054], ["Te", "2a", 0.2747, 0, 0.1896], ["Te", "2a", 0.4848, 0, 0.0058], ["Te", "2a", 0.6879, 0, 0.8102], ["Te", "2a", 0.891, 0, 0.6189]], "relaxed_in": "r²SCAN+rVV10", "starting_structure": "a calculated one from the Materials Project"}, "values": {"mean_charges_e": {"Ge": 0.4, "Sb": 0.57, "Te": -0.39}, "charges_of_unlike_sites_e": {"Te1": -0.39, "Te2": -0.42, "Te3": -0.41, "Te4": -0.37, "Te5": -0.34}, "mean_basin_volumes_Å3": {"Ge": 21.0, "Sb": 25.5, "Te": 37.0}}, "ground_state": {"method": "r²SCAN+rVV10", "program": "our DFT code", "energy_above_hull_meV_per_atom": 58, "magnetic_order": "none"}, "notes_on_the_results": {"notes": ["The remaining notes are on the crystal's structure and ground state.", "Another structure of this formula, one from the Materials Project in space group P-3m1, whose strongest bonds, judged by their lengths, form layers, lies 35 meV per atom below the crystal.", "The ground state's bands, in r²SCAN+rVV10, touch or overlap only slightly, and that functional can close a real gap."]}, "run_times": {"this_property": ["Our DFT code, r²SCAN+rVV10 single point with Bader charges (9 atoms, 144 k-points): 40 s on 4 vCPUs (AMD EPYC)."]}}